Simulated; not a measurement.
{"formula": "Co3S4", "space_group": "Fd-3m", "property": "altermagnetism and spin splitting", "method": {"name": "r²SCAN", "program": "dft", "known_error": "Its classing of a given order agreed with a second analysis for all 137 antiferromagnets in our tests, so it is as sure as the calculated order and structure."}, "notes": ["The remaining notes are on the crystal's structure and ground state.", "r²SCAN's large moments can open a gap in a chalcogenide or pnictide of Fe, Co or Ni that is really a metal, as FeSe is, though a real gap may also be over twice as wide.", "r²SCAN can choose the wrong magnetic order, or give one to a crystal that really has none."], "values": {"is_altermagnet": false, "largest_spin_moment_within_a_sphere_μB": 2.0}, "structure": {"origin_choice": 2, "cell": {"a": 9.446}, "sites": [["Co", "8a", 0.125, 0.125, 0.125], ["Co", "16d", 0.5, 0.5, 0.5], ["S", "32e", 0.2618, 0.2618, 0.2618]], "relaxed_in": "r²SCAN", "starting_structure": "a measured one from the Crystallography Open Database"}, "ground_state": {"method": "r²SCAN", "program": "dft", "energy_above_hull_meV_per_atom": 0, "magnetic_order": "antiferromagnetic"}, "notes_on_the_results": {"notes": ["In the calculated order, spins are opposed in all of the Co1–Co1 pairs at 4.09 Å. An element's sites are numbered as they come in the structure. The real crystal's pattern can be another.", "It isn't an altermagnet, since an inversion takes one spin's atoms to the other's, which makes the two spins' bands the same at every k-point. None of the orders that were searched is one."]}}